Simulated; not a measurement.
{"formula": "YRh2Sb", "space_group": "P2_1/m", "property": "plasma frequency and Fermi velocity", "method": {"name": "r²SCAN", "program": "The DFT code and BoltzTraP2 26.3.1", "known_error": "In our tests on 28 metals, its plasma frequencies missed the measured ones by 13% in the median and were mostly too high, most of all in the magnets Fe and FeSn, at 1.7 and 2.6 times the measured."}, "notes": ["BoltzTraP2 interpolated the bands from 388 irreducible k-points. The sums over the Fermi surface are at 300 K, without spin–orbit coupling. The plasma frequency is Drude's, unscreened. All electrons are taken to have one mean free path λ, which isn't calculated. Correlations that make electrons heavier are left out."], "structure": {"cell": {"a": 5.236, "b": 4.585, "c": 6.366, "beta": 97.71}, "sites": [["Y", "2e", 0.1833, 0.25, 0.2189], ["Rh", "2e", 0.6623, 0.25, 0.0514], ["Rh", "2e", 0.686, 0.25, 0.5007], ["Sb", "2e", 0.2774, 0.25, 0.7218]], "relaxed_in": "r²SCAN", "starting_structure": "a calculated one from the Alexandria database"}, "values": {"plasma_frequency_eV": 3.96, "rms_fermi_velocity_1e5_m_per_s": 5.09, "resistivity_times_mean_free_path_1e-16_ohm_m2": 17.2, "lowest_plasma_frequency_eV": 2.49, "highest_plasma_frequency_eV": 5.59, "resistivity_times_mean_free_path_along_best_axis_1e-16_ohm_m2": 9.36, "resistivity_times_mean_free_path_along_worst_axis_1e-16_ohm_m2": 36.4}, "ground_state": {"method": "r²SCAN", "program": "dft", "energy_above_hull_meV_per_atom": 74, "magnetic_order": "none"}, "notes_on_the_results": {"notes": ["The plasma frequency is 5.59 eV along b, 3.07 at 18° from the normal to the bc plane and 2.49 at 18° from c, with a root mean square of 3.96. On their own k-mesh, these sums have 0.44 states per eV and atom at the Fermi level.", "The resistivity times λ is 9.36 × 10⁻¹⁶ Ω m² along b, 24.9 at 11° from the normal to the bc plane and 36.4 at 11° from c, with a harmonic mean of 17.2."]}, "run_times": {"this_property": ["r²SCAN single point with band energies, 3 runs (8 atoms, 288 k-points): from 14 s (bands at 144 k-points) to 19 s (bands at 388 k-points) on 16 vCPUs (Intel Xeon), summing to 51 s.", "BoltzTraP2, band interpolation and Boltzmann transport, 2 runs (8 atoms, 4 bands): 3 s (144 irreducible k-points) and 4 s (388 irreducible k-points) on 4 vCPUs (AMD EPYC).", "Together these used 14 vCPU-minutes."]}}